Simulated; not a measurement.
{"formula": "Hf2ON2", "space_group": "P1", "property": "electric field gradients and quadrupole couplings", "method": {"name": "r²SCAN", "program": "dft", "known_error": "In our tests on 74 crystals, 83 quadrupole couplings of various elements lay typically 10% from the measured ones, and within 25% four times in five, though small ones can be far off."}, "notes": ["The gradients are for atoms at rest. Vzz is the tensor's principal value of largest size. A coupling is the size of eQVzz/h, for the isotope's tabulated quadrupole moment Q (Stone, IAEA, INDC(NDS)-0833, 2021). A site's number counts its element's sites in the structure's order.", "Spin–orbit coupling is left out, which can move the gradients at and beside Hf. In our tests it moved some heavy elements' by next to nothing, and Bi's in Bi₂Se₃ by over half.", "The remaining notes are on the crystal's structure and ground state.", "The gap in r²SCAN is typically 20 to 30% too narrow, by our tests."], "caution": "Some of these results are doubtful; see the notes after them.", "structure": {"cell": {"a": 8.661, "b": 8.711, "c": 8.717, "alpha": 109.64, "beta": 109.39, "gamma": 109.21}, "sites": [["Hf", "1a", 0, 0, 0], ["Hf", "1a", 0.0004, 0.4891, 0.4971], ["Hf", "1a", 0.0378, 0.75, 0.2847], ["Hf", "1a", 0.2128, 0.4725, 0.2613], ["Hf", "1a", 0.2459, 0.7788, 0.0293], ["Hf", "1a", 0.2477, 0.2821, 0.5332], ["Hf", "1a", 0.2816, 0.0357, 0.7491], ["Hf", "1a", 0.4582, 0.2428, 0.216], ["Hf", "1a", 0.5003, 0.4999, 0.9976], ["Hf", "1a", 0.4997, 0.9983, 0.5094], ["Hf", "1a", 0.5442, 0.762, 0.7849], ["Hf", "1a", 0.7274, 0.9651, 0.2574], ["Hf", "1a", 0.7486, 0.7138, 0.4641], ["Hf", "1a", 0.7525, 0.2159, 0.9662], ["Hf", "1a", 0.7872, 0.5267, 0.7368], ["Hf", "1a", 0.9627, 0.2472, 0.709], ["O", "1a", 0.0088, 0.2332, 0.9636], ["O", "1a", 0.0318, 0.774, 0.5455], ["O", "1a", 0.4556, 0.7245, 0.9905], ["O", "1a", 0.4656, 0.5067, 0.2317], ["O", "1a", 0.5147, 0.043, 0.2674], ["O", "1a", 0.5388, 0.4933, 0.7712], ["O", "1a", 0.5467, 0.2777, 0.012], ["O", "1a", 0.9919, 0.7654, 0.0375], ["N", "1a", 0.0475, 0.538, 0.7741], ["N", "1a", 0.229, 0.9845, 0.9528], ["N", "1a", 0.2327, 0.2677, 0.7827], ["N", "1a", 0.2423, 0.2284, 0.2714], ["N", "1a", 0.2562, 0.0297, 0.4855], ["N", "1a", 0.2773, 0.5481, 0.5378], ["N", "1a", 0.277, 0.7249, 0.2557], ["N", "1a", 0.4877, 0.9578, 0.7306], ["N", "1a", 0.7237, 0.4488, 0.4601], ["N", "1a", 0.7255, 0.2746, 0.7409], ["N", "1a", 0.7387, 0.9641, 0.5113], ["N", "1a", 0.7629, 0.7714, 0.7281], ["N", "1a", 0.7716, 0.7326, 0.2219], ["N", "1a", 0.7752, 0.0127, 0.0477], ["N", "1a", 0.9544, 0.4648, 0.2275], ["N", "1a", 0.9684, 0.2264, 0.4557]], "relaxed_in": "r²SCAN", "starting_structure": "a calculated one from the Materials Project"}, "values": {"sites": {"Hf1": {"Vzz_1e21_V_per_m2": 33.7, "asymmetry": 0.38, "isotope": "177Hf", "quadrupole_coupling_size_MHz": 2745, "highest_NQR_line_MHz": 580}, "Hf2": {"Vzz_1e21_V_per_m2": 29.4, "asymmetry": 0.36, "isotope": "177Hf", "quadrupole_coupling_size_MHz": 2396, "highest_NQR_line_MHz": 507}, "Hf3": {"Vzz_1e21_V_per_m2": -21.5, "asymmetry": 0.86, "isotope": "177Hf", "quadrupole_coupling_size_MHz": 1754, "highest_NQR_line_MHz": 346}, "Hf4": {"Vzz_1e21_V_per_m2": -24.1, "asymmetry": 0.97, "isotope": "177Hf", "quadrupole_coupling_size_MHz": 1967, "highest_NQR_line_MHz": 379}, "Hf5": {"Vzz_1e21_V_per_m2": -16.2, "asymmetry": 0.79, "isotope": "177Hf", "quadrupole_coupling_size_MHz": 1319, "highest_NQR_line_MHz": 264}, "Hf6": {"Vzz_1e21_V_per_m2": 23.9, "asymmetry": 0.87, "isotope": "177Hf", "quadrupole_coupling_size_MHz": 1946, "highest_NQR_line_MHz": 383}, "Hf7": {"Vzz_1e21_V_per_m2": -22.1, "asymmetry": 0.96, "isotope": "177Hf", "quadrupole_coupling_size_MHz": 1799, "highest_NQR_line_MHz": 348}, "Hf8": {"Vzz_1e21_V_per_m2": -29.7, "asymmetry": 0.48, "isotope": "177Hf", "quadrupole_coupling_size_MHz": 2422, "highest_NQR_line_MHz": 507}, "Hf9": {"Vzz_1e21_V_per_m2": 35.9, "asymmetry": 0.81, "isotope": "177Hf", "quadrupole_coupling_size_MHz": 2926, "highest_NQR_line_MHz": 583}, "Hf10": {"Vzz_1e21_V_per_m2": 32.7, "asymmetry": 0.32, "isotope": "177Hf", "quadrupole_coupling_size_MHz": 2667, "highest_NQR_line_MHz": 566}, "Hf11": {"Vzz_1e21_V_per_m2": -26.1, "asymmetry": 0.84, "isotope": "177Hf", "quadrupole_coupling_size_MHz": 2128, "highest_NQR_line_MHz": 421}, "Hf12": {"Vzz_1e21_V_per_m2": 24.6, "asymmetry": 0.75, "isotope": "177Hf", "quadrupole_coupling_size_MHz": 2009, "highest_NQR_line_MHz": 404}, "Hf13": {"Vzz_1e21_V_per_m2": 30.5, "asymmetry": 0.67, "isotope": "177Hf", "quadrupole_coupling_size_MHz": 2483, "highest_NQR_line_MHz": 507}, "Hf14": {"Vzz_1e21_V_per_m2": -22.1, "asymmetry": 0.72, "isotope": "177Hf", "quadrupole_coupling_size_MHz": 1802, "highest_NQR_line_MHz": 365}, "Hf15": {"Vzz_1e21_V_per_m2": 26.5, "asymmetry": 0.98, "isotope": "177Hf", "quadrupole_coupling_size_MHz": 2163, "highest_NQR_line_MHz": 415}, "Hf16": {"Vzz_1e21_V_per_m2": -20.4, "asymmetry": 0.06, "isotope": "177Hf", "quadrupole_coupling_size_MHz": 1661, "highest_NQR_line_MHz": 356}, "O1": {"Vzz_1e21_V_per_m2": 1.96, "asymmetry": 0.54, "isotope": "17O", "quadrupole_coupling_size_MHz": 1.22, "highest_NQR_line_MHz": 0.347}, "O2": {"Vzz_1e21_V_per_m2": -1.77, "asymmetry": 0.94, "isotope": "17O", "quadrupole_coupling_size_MHz": 1.09, "highest_NQR_line_MHz": 0.292}, "O3": {"Vzz_1e21_V_per_m2": 1.97, "asymmetry": 0.78, "isotope": "17O", "quadrupole_coupling_size_MHz": 1.22, "highest_NQR_line_MHz": 0.335}, "O4": {"Vzz_1e21_V_per_m2": 1.62, "asymmetry": 0.82, "isotope": "17O", "quadrupole_coupling_size_MHz": 1.0, "highest_NQR_line_MHz": 0.273}, "O5": {"Vzz_1e21_V_per_m2": 2.35, "asymmetry": 0.74, "isotope": "17O", "quadrupole_coupling_size_MHz": 1.45, "highest_NQR_line_MHz": 0.401}, "O6": {"Vzz_1e21_V_per_m2": 1.75, "asymmetry": 0.78, "isotope": "17O", "quadrupole_coupling_size_MHz": 1.08, "highest_NQR_line_MHz": 0.297}, "O7": {"Vzz_1e21_V_per_m2": 2.02, "asymmetry": 0.77, "isotope": "17O", "quadrupole_coupling_size_MHz": 1.25, "highest_NQR_line_MHz": 0.343}, "O8": {"Vzz_1e21_V_per_m2": 1.83, "asymmetry": 0.75, "isotope": "17O", "quadrupole_coupling_size_MHz": 1.13, "highest_NQR_line_MHz": 0.313}, "N1": {"Vzz_1e21_V_per_m2": 1.5, "asymmetry": 0.1, "Vzz_axis": "at 75° to its shortest bond (to Hf)", "isotope": "14N", "quadrupole_coupling_size_MHz": 0.742, "highest_NQR_line_MHz": 0.575}, "N2": {"Vzz_1e21_V_per_m2": 1.23, "asymmetry": 0.18, "Vzz_axis": "at 73° to its shortest bond (to Hf)", "isotope": "14N", "quadrupole_coupling_size_MHz": 0.61, "highest_NQR_line_MHz": 0.484}, "N3": {"Vzz_1e21_V_per_m2": -1.2, "asymmetry": 0.67, "Vzz_axis": "at 31° to its shortest bond (to Hf)", "isotope": "14N", "quadrupole_coupling_size_MHz": 0.591, "highest_NQR_line_MHz": 0.542}, "N4": {"Vzz_1e21_V_per_m2": -1.28, "asymmetry": 0.58, "Vzz_axis": "at 46° to its shortest bond (to Hf)", "isotope": "14N", "quadrupole_coupling_size_MHz": 0.633, "highest_NQR_line_MHz": 0.566}, "N5": {"Vzz_1e21_V_per_m2": 1.31, "asymmetry": 0.8, "Vzz_axis": "at 35° to its shortest bond (to Hf)", "isotope": "14N", "quadrupole_coupling_size_MHz": 0.646, "highest_NQR_line_MHz": 0.614}, "N6": {"Vzz_1e21_V_per_m2": 1.01, "asymmetry": 0.5, "Vzz_axis": "at 39° to its shortest bond (to Hf)", "isotope": "14N", "quadrupole_coupling_size_MHz": 0.5, "highest_NQR_line_MHz": 0.437}, "N7": {"Vzz_1e21_V_per_m2": 1.34, "asymmetry": 0.72, "Vzz_axis": "at 75° to its shortest bond (to Hf)", "isotope": "14N", "quadrupole_coupling_size_MHz": 0.665, "highest_NQR_line_MHz": 0.618}, "N8": {"Vzz_1e21_V_per_m2": 1.61, "asymmetry": 0.58, "Vzz_axis": "at 67° to its shortest bond (to Hf)", "isotope": "14N", "quadrupole_coupling_size_MHz": 0.793, "highest_NQR_line_MHz": 0.71}, "N9": {"Vzz_1e21_V_per_m2": 1.13, "asymmetry": 0.68, "Vzz_axis": "at 46° to its shortest bond (to Hf)", "isotope": "14N", "quadrupole_coupling_size_MHz": 0.557, "highest_NQR_line_MHz": 0.512}, "N10": {"Vzz_1e21_V_per_m2": 1.65, "asymmetry": 0.84, "Vzz_axis": "at 72° to its shortest bond (to Hf)", "isotope": "14N", "quadrupole_coupling_size_MHz": 0.815, "highest_NQR_line_MHz": 0.782}, "N11": {"Vzz_1e21_V_per_m2": 1.69, "asymmetry": 0.73, "Vzz_axis": "at 80° to its shortest bond (to Hf)", "isotope": "14N", "quadrupole_coupling_size_MHz": 0.837, "highest_NQR_line_MHz": 0.78}, "N12": {"Vzz_1e21_V_per_m2": 1.47, "asymmetry": 0.79, "Vzz_axis": "at 38° to its shortest bond (to Hf)", "isotope": "14N", "quadrupole_coupling_size_MHz": 0.727, "highest_NQR_line_MHz": 0.689}, "N13": {"Vzz_1e21_V_per_m2": -1.03, "asymmetry": 0.78, "Vzz_axis": "at 36° to its shortest bond (to Hf)", "isotope": "14N", "quadrupole_coupling_size_MHz": 0.509, "highest_NQR_line_MHz": 0.481}, "N14": {"Vzz_1e21_V_per_m2": 1.58, "asymmetry": 0.47, "Vzz_axis": "at 69° to its shortest bond (to Hf)", "isotope": "14N", "quadrupole_coupling_size_MHz": 0.779, "highest_NQR_line_MHz": 0.675}, "N15": {"Vzz_1e21_V_per_m2": 1.12, "asymmetry": 0.28, "Vzz_axis": "at 68° to its shortest bond (to Hf)", "isotope": "14N", "quadrupole_coupling_size_MHz": 0.552, "highest_NQR_line_MHz": 0.453}, "N16": {"Vzz_1e21_V_per_m2": 1.34, "asymmetry": 0.58, "Vzz_axis": "at 77° to its shortest bond (to Hf)", "isotope": "14N", "quadrupole_coupling_size_MHz": 0.664, "highest_NQR_line_MHz": 0.595}}}, "ground_state": {"method": "r²SCAN", "program": "dft", "energy_above_hull_meV_per_atom": 13, "magnetic_order": "none"}, "notes_on_the_results": {"notes": ["By Löwdin's projections, N10's p orbital along the axis of Vzz holds 1.41 electrons, and the two across it 1.45 each on average; N11's p orbital along the axis of Vzz holds 1.41 electrons, and the two across it 1.45 each on average; N8's p orbital along the axis of Vzz holds 1.41 electrons, and the two across it 1.45 each on average. These counts move charge from anions to cations, so they compare only between sites with like neighbours, and to about 0.03 electron. In our tests an imbalance of under 0.2 electron followed the gradient poorly.", "Where the asymmetry is near 1, Vzz's sign and axis say little.", "The remaining notes are on the crystal's structure and ground state.", "The crystal lies 13 meV per atom above another structure of this formula, one from the Materials Project in space group P1 too but with its atoms arranged differently."]}, "run_times": {"this_property": ["r²SCAN single point with electric field gradients (40 atoms, 96 k-points): 2.0 min on 16 vCPUs (Intel Xeon).", "r²SCAN single point (40 atoms, 96 k-points): 4.0 min on 16 vCPUs (Intel Xeon).", "Together these used 95 vCPU-minutes."]}}